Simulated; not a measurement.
{"formula": "Ba2In2O5", "space_group": "Pmm2", "property": "effective masses", "method": {"name": "r²SCAN without spin–orbit coupling or phonons, as the bare bands' conductivity masses, averaged over each edge's carriers at 300 K", "program": "The DFT code and BoltzTraP2 26.3.1"}, "notes": ["A carrier's mass is the harmonic mean over directions.", "The distance to the next band is the least at one k-point, among the states within 0.1 eV of the edge.", "Values are capped at 50 mₑ. A heavier mass is only rough, and the interpolation's noise can make it far too light.", "Coordinates of k are in the reciprocal axes of the conventional cell.", "The remaining notes are on the crystal's structure and ground state.", "The gap of an oxide of Zn, Cd, In or tetravalent Sn in r²SCAN is often half the real one."], "caution": "Some of these results are doubtful; see the notes after them.", "values": {"electron_mass_mₑ": 0.26, "electron_masses_by_direction_mₑ": {"along b": 0.25, "along a": 0.25, "along c": 0.3}, "electron_density_of_states_mass_mₑ": 0.26, "effective_density_of_conduction_states_at_300_K_per_cm3": 3.3e+18, "conduction_bottom_at": "Γ", "distance_to_the_next_conduction_band_eV": 2.02, "hole_mass_mₑ": 0.89, "hole_masses_by_direction_mₑ": {"along b": 0.5, "along a": 0.73, "along c": "over 50"}, "hole_density_of_states_mass_mₑ": 1.8, "effective_density_of_valence_states_at_300_K_per_cm3": 5.9e+19, "valence_top_at": "zone-boundary point k = (0.5, 0, 0.5)", "distance_to_the_next_valence_band_eV": 0.19}, "structure": {"cell": {"a": 4.048, "b": 8.571, "c": 8.599}, "sites": [["Ba", "2g", 0, 0.2536, 0], ["Ba", "2g", 0, 0.2554, 0.4667], ["In", "1c", 0.5, 0, 0.2194], ["In", "1c", 0.5, 0, 0.7371], ["In", "1d", 0.5, 0.5, 0.2316], ["In", "1d", 0.5, 0.5, 0.727], ["O", "1a", 0, 0, 0.2854], ["O", "1a", 0, 0, 0.6585], ["O", "1b", 0, 0.5, 0.2115], ["O", "1c", 0.5, 0, 0.9774], ["O", "1d", 0.5, 0.5, 0.4883], ["O", "1d", 0.5, 0.5, 0.9646], ["O", "2h", 0.5, 0.2455, 0.2375], ["O", "2h", 0.5, 0.2547, 0.7204]], "relaxed_in": "r²SCAN", "starting_structure": "a calculated one from the Materials Project"}, "ground_state": {"method": "r²SCAN", "program": "dft", "energy_above_hull_meV_per_atom": 70, "magnetic_order": "none"}, "notes_on_the_results": {"notes": ["Holes, whose edge lies at the zone-boundary point k = (0.5, 0, 0.5): 0.50 mₑ along b, 0.73 along a and 110 along c, with a harmonic mean of 0.89. Their density-of-states mass, with all bands and valleys, is 1.76 mₑ. At the edge's own wavevector, the next band lies 0.42 eV lower. Among the states within 0.1 eV of the edge, that vertical distance falls to about 0.19 eV.", "The gap of these bands, 0.80 eV, is well under HSE06's with spin–orbit coupling, 1.53, so a light band's mass is probably too light.", "The remaining notes are on the crystal's structure and ground state.", "The crystal's relaxation began in space group Aem2 with 36 atoms in the primitive cell, and ended within 0.03 Å of the higher symmetry of space group Pmm2.", "Another structure of this formula, one from the Materials Project in space group Ima2, lies 69 meV per atom below the crystal."], "on_the_method": {"known_error": "These bands' gap is far from HSE06's, which our tests don't cover, and a light band's mass can then be off by a factor of two or more."}}, "run_times": {"this_property": ["r²SCAN single point with band energies, 6 runs (18 atoms, 72 k-points): from 11 s (bands at 46 k-points) to 52 s (bands at 164 k-points) on 16 vCPUs, summing to 2.6 min.", "BoltzTraP2, band interpolation and Boltzmann transport (18 atoms, 4 bands, 472 irreducible k-points): 13 s on 4 vCPUs (AMD EPYC).", "Together these used 42 vCPU-minutes."]}}